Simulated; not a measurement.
{"material": "Ni(001) on C(0001) (graphite structure)", "family": "metal films on covalent crystals", "design": {"metal": "Ni(001)", "substrate": "graphite(0001)"}, "interface": "Ni(001) on C(0001) (graphite structure)", "metal_structure": "fcc", "model": "A clean film on a clean face, at 0 K. It is strained to a common cell with at least six of its atoms to a layer, and never to a smaller one or a multiple of that, even where the two lattices match, so it usually meets the face at many different sites. The work of adhesion is the work to part them, or twice the metal's surface energy if that is less. The contact angle follows from it by the Young–Dupré equation.", "method": "r²SCAN+rVV10 with PAW at 450 eV, in the DFT code. The learned potential PET-MAD searched for the face's reconstruction and the film's placing, and DFT relaxed the lowest that it found, with the ceramic's lower half held and the film's outer layers rigid. There is no dipole correction. The ceramic's surface energy is for a slab 50 Å thick, with four times the layers of the one under the film and all its atoms free, by r²SCAN+rVV10, with its own PAW datasets and a smooth cutoff centred on 450 eV, with a dipole correction and 0.05 eV of smearing. A slab half as thick gives the same within 1%. Each material's crystal, the ceramic's surface energy, the metal's and an insulator's band edges were calculated once beforehand, and aren't among this design's timed runs. The crystals and edges are from the DFT code, and a surface energy whose method isn't given above is from the DFT code.", "check_against_measurements": {"summary": "This method failed its check. The work of adhesion was compared with published wetting, mostly read at second hand. Nearly all is of liquid drops, whose works were divided by 0.78, the median ratio of the liquids' measured tensions to the calculated surface energies. On 27 pairs, changes were 0.65 J/m² off, where 0.45 was allowed and predicting none gives 0.61, and the values were 0.7 J/m² too high on average, perhaps because the measured faces were oxidised. Changes of metal on one crystal were 0.44 off, against 0.70, and changes of crystal 0.92, against 0.36. The angle was not scored, and the height and the barrier are unchecked. Only six of the listed crystals were compared, and no film of Sb, Bi or a compound.", "properties": {}}, "known_limit": "The work to part is the strained film's, while the metal's surface energy is the unstrained one. The contact angle, the cap on the work of adhesion and any interface energy therefore mix the two, and may be biased where the strain changes the film's area by over 5%, as it does in this cell. The size of that bias wasn't calculated.", "warnings": ["The pair was screened for reactions by a potential with no spin, which can miss this metal's."], "caution": "Some of these results are doubtful; see the notes after them.", "work_of_adhesion_J_per_m2": 0.65, "work_to_part_J_per_m2": 0.65, "work_to_part_before_sides_relax_J_per_m2": 0.8, "work_to_part_by_PET_MAD_J_per_m2": 0.15, "given_back_as_sides_relax_J_per_m2": {"film": 0.07, "ceramic": 0.08}, "contact_angle_degrees": 141, "metal_surface_energy_J_per_m2": 2.91, "ceramic_surface_energy_mean_of_both_faces_J_per_m2": 0.22, "first_layer_above_highest_ceramic_atom_angstrom": 1.99, "first_layer_to_nearest_ceramic_atom": {"Ni–C": {"least_angstrom": 2.07, "mean_angstrom": 2.21, "film_atoms": 11, "film_atoms_near_the_least": 9, "near_means_within_angstrom": 0.35}}, "in_the_top_angstrom_of_a_cell_of_the_bare_face": "2 C", "area_angstrom2": 62.6, "film_principal_strains": [0.0016, -0.0537], "angle_as_laid_between_film_shortest_in_plane_bond_and_face_shortest_repeat_degrees": 13.9, "k_mesh": [4, 3, 1], "structure_relaxed_by_PET_MAD": {"cell_angstrom": [[-7.365, 0.0, 0.0], [2.455, -8.505, 0.0], [0.0, 0.0, 29.481]], "elements": ["C", "C", "C", "C", "C", "C", "C", "C", "C", "C", "C", "C", "C", "C", "C", "C", "C", "C", "C", "C", "C", "C", "C", "C", "C", "C", "C", "C", "C", "C", "C", "C", "C", "C", "C", "C", "C", "C", "C", "C", "C", "C", "C", "C", "C", "C", "C", "C", "C", "C", "C", "C", "C", "C", "C", "C", "C", "C", "C", "C", "C", "C", "C", "C", "C", "C", "C", "C", "C", "C", "C", "C", "C", "C", "C", "C", "C", "C", "C", "C", "C", "C", "C", "C", "C", "C", "C", "C", "C", "C", "C", "C", "C", "C", "C", "C", "Ni", "Ni", "Ni", "Ni", "Ni", "Ni", "Ni", "Ni", "Ni", "Ni", "Ni", "Ni", "Ni", "Ni", "Ni", "Ni", "Ni", "Ni", "Ni", "Ni", "Ni", "Ni", "Ni", "Ni", "Ni", "Ni", "Ni", "Ni", "Ni", "Ni", "Ni", "Ni", "Ni", "Ni", "Ni", "Ni", "Ni", "Ni", "Ni", "Ni", "Ni", "Ni", "Ni", "Ni"], "positions_angstrom": [[-3.719, -6.396, 5.5], [-4.947, -4.269, 5.5], [-6.174, -2.143, 5.5], [-1.264, -6.396, 5.5], [-2.492, -4.269, 5.5], [-3.719, -2.143, 5.5], [-4.947, -0.017, 5.5], [1.191, -6.396, 5.5], [-0.037, -4.269, 5.5], [-1.264, -2.143, 5.5], [-2.492, -0.017, 5.5], [-0.037, -0.017, 5.5], [-2.492, -5.687, 5.5], [-3.719, -3.561, 5.5], [-4.947, -1.434, 5.5], [-0.037, -5.687, 5.5], [-1.264, -3.561, 5.5], [-2.492, -1.434, 5.5], [-1.264, -7.813, 5.5], [-4.947, -5.687, 5.5], [-6.174, -3.561, 5.5], [-0.037, -1.434, 5.5], [1.191, -7.813, 5.5], [-3.719, -7.813, 5.5], [-3.683, -6.378, 9.065], [-4.91, -4.252, 9.065], [-6.138, -2.126, 9.065], [-1.228, -6.378, 9.065], [-2.455, -4.252, 9.065], [-3.683, -2.126, 9.065], [-4.91, 0.0, 9.065], [1.228, -6.378, 9.065], [-0.0, -4.252, 9.065], [-1.228, -2.126, 9.065], [-2.455, 0.0, 9.065], [0.0, 0.0, 9.065], [-3.683, -4.961, 9.065], [-4.91, -2.835, 9.065], [-6.138, -0.709, 9.065], [-1.228, -4.961, 9.065], [-2.455, -2.835, 9.065], [-3.683, -0.709, 9.065], [-2.455, -7.087, 9.065], [1.228, -4.961, 9.065], [0.0, -2.835, 9.065], [-1.228, -0.709, 9.065], [0.0, -7.087, 9.065], [-4.91, -7.087, 9.065], [-3.67, -6.406, 12.872], [-4.897, -4.28, 12.869], [-6.125, -2.154, 12.878], [-1.214, -6.406, 12.874], [-2.442, -4.28, 12.873], [-3.67, -2.154, 12.879], [-4.897, -0.028, 12.882], [1.241, -6.406, 12.87], [0.013, -4.28, 12.871], [-1.214, -2.154, 12.879], [-2.442, -0.028, 12.881], [0.013, -0.028, 12.879], [-2.442, -5.697, 12.874], [-3.67, -3.571, 12.875], [-4.897, -1.445, 12.88], [0.013, -5.698, 12.869], [-1.214, -3.571, 12.875], [-2.442, -1.445, 12.883], [-1.214, -7.824, 12.878], [-4.897, -5.697, 12.87], [-6.125, -3.571, 12.87], [0.013, -1.445, 12.881], [1.241, -7.824, 12.877], [-3.67, -7.824, 12.878], [-3.672, -6.447, 16.53], [-4.883, -4.34, 16.37], [-6.104, -2.237, 16.604], [-1.212, -6.464, 16.501], [-2.432, -4.339, 16.518], [-3.653, -2.222, 16.578], [-2.439, -8.596, 16.668], [1.244, -6.452, 16.446], [0.032, -4.351, 16.444], [-1.2, -2.222, 16.668], [0.016, -8.577, 16.663], [-4.895, -8.579, 16.69], [-3.665, -5.04, 16.418], [-4.878, -2.937, 16.475], [-6.11, -0.802, 16.693], [-1.203, -5.051, 16.506], [-2.424, -2.923, 16.533], [-3.658, -0.804, 16.669], [-2.439, -7.163, 16.632], [1.25, -5.049, 16.363], [0.038, -2.942, 16.583], [-1.202, -0.786, 16.689], [0.015, -7.163, 16.55], [-4.898, -7.148, 16.57], [-3.934, -11.51, 18.636], [-6.956, -5.372, 18.729], [-4.765, -6.336, 18.657], [-5.451, -8.633, 18.677], [-6.194, -10.886, 18.702], [-6.806, -13.178, 18.617], [-7.609, -7.742, 18.646], [-8.414, -10.102, 18.65], [-1.747, -12.466, 18.719], [-9.854, -6.972, 18.684], [-3.207, -9.229, 18.69], [-2.461, -10.852, 20.456], [-3.116, -13.177, 20.483], [-3.337, -5.46, 20.44], [-3.998, -7.772, 20.474], [-4.683, -10.079, 20.478], [-5.352, -12.388, 20.448], [-6.224, -6.998, 20.46], [-6.923, -9.322, 20.461], [-7.607, -11.648, 20.451], [-8.448, -6.203, 20.448], [-9.119, -8.524, 20.46], [-3.896, -11.631, 22.248], [-7.021, -5.446, 22.248], [-4.789, -6.219, 22.248], [-5.459, -8.538, 22.248], [-6.128, -10.858, 22.248], [-6.798, -13.177, 22.248], [-7.691, -7.765, 22.248], [-8.36, -10.085, 22.248], [-1.664, -12.404, 22.248], [-9.922, -6.992, 22.248], [-3.227, -9.312, 22.248], [-2.446, -10.858, 23.981], [-3.115, -13.177, 23.981], [-3.338, -5.446, 23.981], [-4.008, -7.765, 23.981], [-4.677, -10.085, 23.981], [-5.347, -12.404, 23.981], [-6.24, -6.992, 23.981], [-6.909, -9.312, 23.981], [-7.579, -11.631, 23.981], [-8.472, -6.219, 23.981], [-9.141, -8.538, 23.981]]}, "structure_relaxed_by_DFT": {"cell_angstrom": [[-7.365, 0.0, 0.0], [2.455, -8.505, 0.0], [0.0, 0.0, 29.481]], "elements": ["C", "C", "C", "C", "C", "C", "C", "C", "C", "C", "C", "C", "C", "C", "C", "C", "C", "C", "C", "C", "C", "C", "C", "C", "C", "C", "C", "C", "C", "C", "C", "C", "C", "C", "C", "C", "C", "C", "C", "C", "C", "C", "C", "C", "C", "C", "C", "C", "C", "C", "C", "C", "C", "C", "C", "C", "C", "C", "C", "C", "C", "C", "C", "C", "C", "C", "C", "C", "C", "C", "C", "C", "C", "C", "C", "C", "C", "C", "C", "C", "C", "C", "C", "C", "C", "C", "C", "C", "C", "C", "C", "C", "C", "C", "C", "C", "Ni", "Ni", "Ni", "Ni", "Ni", "Ni", "Ni", "Ni", "Ni", "Ni", "Ni", "Ni", "Ni", "Ni", "Ni", "Ni", "Ni", "Ni", "Ni", "Ni", "Ni", "Ni", "Ni", "Ni", "Ni", "Ni", "Ni", "Ni", "Ni", "Ni", "Ni", "Ni", "Ni", "Ni", "Ni", "Ni", "Ni", "Ni", "Ni", "Ni", "Ni", "Ni", "Ni", "Ni"], "positions_angstrom": [[-3.719, -6.396, 5.5], [-4.947, -4.269, 5.5], [-6.174, -2.143, 5.5], [-1.264, -6.396, 5.5], [-2.492, -4.269, 5.5], [-3.719, -2.143, 5.5], [-4.947, -0.017, 5.5], [1.191, -6.396, 5.5], [-0.037, -4.269, 5.5], [-1.264, -2.143, 5.5], [-2.492, -0.017, 5.5], [-0.037, -0.017, 5.5], [-2.492, -5.687, 5.5], [-3.719, -3.561, 5.5], [-4.947, -1.434, 5.5], [-0.037, -5.687, 5.5], [-1.264, -3.561, 5.5], [-2.492, -1.434, 5.5], [-1.264, -7.813, 5.5], [-4.947, -5.687, 5.5], [-6.174, -3.561, 5.5], [-0.037, -1.434, 5.5], [1.191, -7.813, 5.5], [-3.719, -7.813, 5.5], [-3.683, -6.378, 9.065], [-4.91, -4.252, 9.065], [-6.138, -2.126, 9.065], [-1.228, -6.378, 9.065], [-2.455, -4.252, 9.065], [-3.683, -2.126, 9.065], [-4.91, 0.0, 9.065], [1.228, -6.378, 9.065], [0.0, -4.252, 9.065], [-1.228, -2.126, 9.065], [-2.455, 0.0, 9.065], [0.0, 0.0, 9.065], [-3.683, -4.961, 9.065], [-4.91, -2.835, 9.065], [-6.138, -0.709, 9.065], [-1.228, -4.961, 9.065], [-2.455, -2.835, 9.065], [-3.683, -0.709, 9.065], [-2.455, -7.087, 9.065], [1.228, -4.961, 9.065], [0.0, -2.835, 9.065], [-1.228, -0.709, 9.065], [0.0, -7.087, 9.065], [-4.91, -7.087, 9.065], [-3.679, -6.402, 12.506], [-4.906, -4.276, 12.489], [-6.134, -2.15, 12.51], [-1.224, -6.402, 12.509], [-2.451, -4.276, 12.5], [-3.679, -2.15, 12.512], [-4.906, -0.024, 12.524], [1.232, -6.402, 12.501], [0.004, -4.276, 12.495], [-1.224, -2.15, 12.515], [-2.451, -0.023, 12.523], [0.004, -0.023, 12.522], [-2.451, -5.693, 12.504], [-3.679, -3.567, 12.498], [-4.906, -1.441, 12.518], [0.004, -5.693, 12.498], [-1.224, -3.567, 12.503], [-2.451, -1.441, 12.521], [-1.224, -7.819, 12.521], [-4.906, -5.693, 12.494], [-6.134, -3.567, 12.494], [0.004, -1.441, 12.519], [1.232, -7.819, 12.517], [-3.679, -7.819, 12.52], [-3.702, -6.423, 15.915], [-4.913, -4.311, 15.691], [-6.132, -2.205, 15.936], [-1.245, -6.44, 15.89], [-2.462, -4.31, 15.893], [-3.68, -2.194, 15.937], [-2.471, -8.569, 16.04], [1.215, -6.423, 15.817], [0.003, -4.322, 15.792], [-1.223, -2.192, 15.99], [-0.008, -8.553, 16.047], [-4.919, -8.556, 16.017], [-3.696, -5.01, 15.794], [-4.908, -2.908, 15.819], [-6.141, -0.776, 16.017], [-1.232, -5.022, 15.889], [-2.448, -2.891, 15.9], [-3.687, -0.777, 16.048], [-2.471, -7.14, 15.983], [1.22, -5.02, 15.689], [0.009, -2.909, 15.918], [-1.224, -0.763, 16.043], [-0.014, -7.137, 15.93], [-4.928, -7.127, 15.932], [-3.904, -11.53, 17.978], [-6.944, -5.395, 18.11], [-4.736, -6.319, 17.976], [-5.436, -8.618, 18.027], [-6.161, -10.878, 18.07], [-6.774, -13.176, 17.979], [-7.605, -7.749, 18.011], [-8.393, -10.099, 18.011], [-1.695, -12.454, 18.106], [-9.841, -6.972, 18.068], [-3.196, -9.234, 18.031], [-2.444, -10.846, 19.821], [-3.092, -13.177, 19.841], [-3.315, -5.468, 19.808], [-3.98, -7.775, 19.834], [-4.658, -10.075, 19.835], [-5.324, -12.381, 19.811], [-6.194, -7.003, 19.822], [-6.898, -9.324, 19.826], [-7.582, -11.647, 19.822], [-8.422, -6.202, 19.822], [-9.103, -8.524, 19.826], [-3.873, -11.631, 21.623], [-6.998, -5.446, 21.623], [-4.766, -6.219, 21.623], [-5.435, -8.538, 21.623], [-6.105, -10.858, 21.623], [-6.774, -13.177, 21.623], [-7.667, -7.765, 21.623], [-8.337, -10.084, 21.623], [-1.641, -12.404, 21.623], [-9.899, -6.992, 21.623], [-3.203, -9.311, 21.623], [-2.422, -10.858, 23.356], [-3.092, -13.177, 23.356], [-3.315, -5.446, 23.356], [-3.984, -7.765, 23.356], [-4.654, -10.084, 23.356], [-5.324, -12.404, 23.356], [-6.216, -6.992, 23.356], [-6.886, -9.311, 23.356], [-7.556, -11.631, 23.356], [-8.448, -6.219, 23.356], [-9.118, -8.538, 23.356]]}, "notes_on_the_results": {"warnings": ["The ceramic itself would cleave for less than the work of adhesion, at 0.43 J/m².", "The film lies on a thinner slab than the surface energy is for, and wasn't tried on a thicker one.", "PET-MAD has no long-range dispersion, and widens the gaps between this crystal's layers. The lowest is held 6% too wide. DFT may have stopped before the upper ones closed, so a rise of the whole top layer isn't the film's doing, and the work to part may be a little low."]}, "run_times": ["search of a film's placings with PET-MAD (140 atoms): 101 s on 16 vCPUs (Intel Xeon).", "r²SCAN+rVV10 relaxation of a slab (140 atoms): 1,035 s on 60 vCPUs (AMD EPYC).", "r²SCAN+rVV10 relaxation of a slab, 4 runs (44 to 96 atoms): 65 to 480 s each on 16 vCPUs (AMD EPYC, Intel Xeon)."]}